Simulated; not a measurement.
{"property": "capture of carriers at a defect's level", "host": "monoclinic HfO₂", "formula": "HfO2", "space_group": "P2_1/c", "defect": "an interstitial Mo", "symbol": "Mo_i", "level": "(+3/+2)", "method": "Every value is calculated by DFT, and not measured, in our plane-wave PAW DFT code. Each is under its method's name: the screened hybrid HSE06; DD-r²SCAN, which is r²SCAN with a share of 1/ε∞ = 0.22 of unscreened exact exchange; the middle-range hybrid HISS; or plain r²SCAN, whose gap is too narrow. The cell has 144 sites, on r²SCAN's lattice, with one mean-value k-point and smooth cutoffs centred on 510 eV (HSE06 and HISS) and 540 eV (DD-r²SCAN and r²SCAN). Each charge's start came from a search of many sites, shapes and spins in r²SCAN and HSE06. HSE06 relaxed those starts. To find two states that a downhill path joins, one charge's structure is then given the other charge and relaxed. Each method relaxed both states at those spins, and followed each along the line through the minima, with closed shells kept unpolarised. Lower electronic states were searched for at both minima's structures, and not at the other points. The points take a looser SCF tolerance than the default, which moved a test's energy by under 0.2 meV. Where the carrier leaves its orbital on the defect, the difference of the two curves is extended as a straight line. Levels have Kumagai and Oba's correction (Phys. Rev. B 89, 195205), and count from that method's own band edges. The ions beyond the cell are added, as a second vibration that a point charge displaces, to the relaxation energies, Huang–Rhys factors, light, barriers and cross-sections. Cross-sections follow Alkauskas, Yan and Van de Walle (Phys. Rev. B 90, 075202), on each method's anharmonic curves. All take HSE06's electron–phonon coupling with the bands within 26 meV of the edge, uncorrected for the cell's charge, and a point charge's Sommerfeld factor at HSE06's harmonic mean mass. That analysis is by our own code. There is no spin–orbit coupling, dispersion term, vibrational entropy or narrowing of the gap by vibrations.", "lab_check": {"result": "This kind missed most of the marks that were set before it was compared with measurements. Only its levels passed. The figures are HSE06's, mostly for Si, Ge and GaN, and no gate oxide or silicon nitride was checked.", "levels": "Passed in HSE06 and DD-r²SCAN, and missed in the other two. 55 of 57 were found, and missed by 0.13 eV on average (10% of the gap), and by up to 0.67. DD-r²SCAN's missed by 0.13, HISS's by 0.18 and r²SCAN's by 0.28. Differences within a host missed by 0.14 eV, which is 90% of their mean size, though those over 0.2 eV had the right sign in 93% of pairs. The only three in oxides (Ga₂O₃ and ZnO) were all about 0.4 eV too shallow (34 to 71% of their depth). HSE06's gaps of GaN and AlN are 8% too narrow, and the other hybrids' 5 to 16% too wide. Oxides' gaps may be further off.", "relaxation_energies": "Missed. 20 were too large by 0.17 eV on average (53% of the measured mean), as an offset and not a factor, and the other hybrids' were larger still. In GaN about 0.07 eV of that comes from how the measured ones are defined. Changes within a host were good to 28%, and those over 0.1 eV had the right sign in 96% of pairs. Ten phonon energies were 37% too low, largely as they leave out the ions beyond the cell.", "light": "Missed. All 16 energies were too low, by 0.45 eV on average (17%; DD-r²SCAN's missed by 12% and HISS's by 11%) and by up to 1.3 in ZnO, though changes over 0.2 eV within a host all had the right sign. Ten widths in GaN were within 11% on average, but their order was unreliable.", "cross_sections": "Missed badly. 30 of 44 got a value. The 16 that release under three times their relaxation energy were off by a median factor of 10, and by up to 10⁵. The other 14 were off by a median factor of about 6,000, and by up to 10¹⁰ or more, nearly all too low, as were all 7 at attractive centres.", "barriers": "Missed. The cross-sections' own had a value for only 11, which missed by 0.02 eV on average, or as much as their size. Of the 16 classical barriers on the curves, 8 were under 0.1 eV, and the rest were 0.12 to 2.3 eV. So a high barrier or a small cross-section here doesn't show that the real capture is slow."}, "known_error": "A random sample, of 69 levels of 25 defects, was repeated in HSE06 in a cell about twice as large, at one k-point. In gaps over 2 eV the levels moved by 0.3% of the gap on average, the relaxation energies by 1.5% of their mean and the barriers by 5% of theirs. In narrower gaps those were 1.3%, 7% and 27%, the last mostly in a few cases. Cross-sections typically moved under twofold, but at worst by over 10⁵ (in Ge). By the later, fuller set of those repeats, about one in nine distances between the minima, and one in seven Huang–Rhys factors, moved by 10% or more. Searching 26 crossings in all coordinates changed their barriers by about 20% of their mean, and lowered 5 by over 0.1 eV. In a small cell, VASP's HSE06 repeated 172 sums of the two relaxation energies to 0.3% of their mean in the wider gaps, and to 0.5% in the narrower. In one more it ended in another electronic state, and was 55% higher. A barrier that rests on an extended curve is rough. Searching 47 defects again, with three times the random moves, found a state that was over 0.1 eV lower at 5 of their 154 stable charges (3%), all in oxides.", "definitions": "Q is the mass-weighted distance along the straight line from the higher charge's minimum (x = 0) to the lower's (x = 1). A charge's relaxation energy is its energy at the other's structure above its own minimum. Its phonon energy is from the cell's curvature along Q about that minimum, and its Huang–Rhys factor counts the phonons in its relaxation. A barrier on the curves is the least classical energy at which the two states meet, with the carrier at its band's edge. Tunnelling or a crossing off the line can make a real activation energy far lower, and a repulsive centre's field adds to it. Marcus's is (released − λ)²/4λ, for the mean relaxation energy λ, where the two are within twofold. A capture is inverted if it releases more than the final charge's relaxation energy. Light's energies are vertical ones, between the level and that band's edge. They're given where they lie in the gap and both charges keep the carrier on the defect, and don't show that it glows. A width is at half height, for a Gaussian. It takes one vibration along the line for all those in the cell, and so is narrower than they would give wherever soft and stiff ones both take part. A cross-section is for direct capture by many phonons alone, into one final structure, and is the coefficient over √(3kT/m), with the density-of-states mass. It leaves out capture through excited or hydrogen-like states, other vibrations, Auger capture and light, so a real one can be far larger. The carrier is taken to be in its band, though many oxides trap holes by themselves. A host's atom between the sites, with an empty site beside it, has sometimes just swung aside by about 1 Å, with its bonds whole. A small v is a vacancy.", "notes_with_values_in_HSE06_unless_they_name_another_method": ["In this host HSE06 traps a hole with no defect, about 0.11 eV from its band's edge. So a defect binds one only by as much as its level is deeper than that.", "Some of these results are doubtful; see the notes after them."], "band_gap_eV": {"HSE06": 5.72, "DD-r²SCAN": 6.58, "HISS": 6.58, "r²SCAN": 4.59}, "level_above_valence_band_eV": {"HSE06": 2.59, "DD-r²SCAN": 2.93, "HISS": 3.08, "r²SCAN": 1.87}, "distance_between_the_minima_u½Å": {"HSE06": 1.99, "DD-r²SCAN": 1.97, "HISS": 2.0, "r²SCAN": 1.92}, "longest_move_of_an_atom_Å": {"HSE06": 0.1, "DD-r²SCAN": 0.1, "HISS": 0.1, "r²SCAN": 0.1}, "part_of_each_relaxation_energy_from_ions_beyond_the_cell_eV": 0.28, "states": [{"charge": 3, "net_spin_μB": 1, "structure_in_HSE06": "One Mo lies between the sites, with 6 O at 1.95 to 2.28 Å and 2 Hf at 2.59 Å.", "relaxation_energy_eV": {"HSE06": 0.96, "DD-r²SCAN": 0.98, "HISS": 1.03, "r²SCAN": 0.89}, "phonon_energy_meV": {"HSE06": 39, "DD-r²SCAN": 40, "HISS": 41, "r²SCAN": 38}, "Huang_Rhys_factor": {"HSE06": 21.0, "DD-r²SCAN": 21.0, "HISS": 22.0, "r²SCAN": 19.0}}, {"charge": 2, "net_spin_μB": 2, "structure_in_HSE06": "One Mo lies between the sites, with 6 O at 2.05 to 2.37 Å and 2 Hf at 2.57 Å.", "relaxation_energy_eV": {"HSE06": 0.96, "DD-r²SCAN": 0.99, "HISS": 1.03, "r²SCAN": 0.89}, "phonon_energy_meV": {"HSE06": 37, "DD-r²SCAN": 38, "HISS": 39, "r²SCAN": 37}, "Huang_Rhys_factor": {"HSE06": 22.0, "DD-r²SCAN": 22.0, "HISS": 23.0, "r²SCAN": 20.0}}], "electron_capture": {"reaction": "Mo_i(+3) + e⁻ → Mo_i(+2)", "centre": "attractive", "energy_released_eV": {"HSE06": 3.12, "DD-r²SCAN": 3.65, "HISS": 3.49, "r²SCAN": 2.72}, "Marcus's_barrier_eV": {"HSE06": 1.22, "DD-r²SCAN": 1.81, "HISS": 1.48, "r²SCAN": 0.93}, "emitted_light_eV": {"HSE06": 2.17, "DD-r²SCAN": 2.66, "HISS": 2.46, "r²SCAN": 1.82}, "its_width_at_0_K_eV": {"HSE06": 0.52, "DD-r²SCAN": 0.53, "HISS": 0.54, "r²SCAN": 0.51}, "absorbed_light_that_frees_the_carrier_eV": {"HSE06": 4.09, "DD-r²SCAN": 4.63, "HISS": 4.52, "r²SCAN": 3.6}, "doubts_on_the_cross_section": "In HSE06 the capture releases over three times its relaxation energy, where one vibration gives far too little, and other routes usually take over. The coupling along the line is very weak, as it is where symmetry forbids it, so other vibrations, or a band just past the edge, may carry the capture. An attractive centre often captures much faster through its hydrogen-like states.", "direct_multiphonon_cross_section_at_300_K_cm²": {"HSE06": "under 1e-24", "DD-r²SCAN": "under 1e-24", "HISS": "under 1e-24", "r²SCAN": "under 1e-24"}, "in_HSE06": {"coupling_eV_per_u½Å": 0.0001, "coupling_taken_at": "Mo_i(+2)", "Sommerfeld_factor_at_300_K": 31.0}}, "hole_capture": {"reaction": "Mo_i(+2) + h⁺ → Mo_i(+3)", "centre": "repulsive", "energy_released_eV": {"HSE06": 2.59, "DD-r²SCAN": 2.93, "HISS": 3.08, "r²SCAN": 1.87}, "Marcus's_barrier_eV": {"HSE06": 0.7, "DD-r²SCAN": 0.96, "HISS": 1.02, "r²SCAN": 0.27}, "emitted_light_eV": {"HSE06": 1.63, "DD-r²SCAN": 1.95, "HISS": 2.05, "r²SCAN": 0.98}, "its_width_at_0_K_eV": {"HSE06": 0.52, "DD-r²SCAN": 0.52, "HISS": 0.54, "r²SCAN": 0.5}, "absorbed_light_that_frees_the_carrier_eV": {"HSE06": 3.55, "DD-r²SCAN": 3.92, "HISS": 4.11, "r²SCAN": 2.76}, "doubts_on_the_cross_section": "A point charge overstates the repulsion of so heavy or weakly screened a carrier.", "direct_multiphonon_cross_section_at_300_K_cm²": {"HSE06": "under 1e-24", "DD-r²SCAN": "under 1e-24", "HISS": "under 1e-24", "r²SCAN": 1.8e-24}, "in_HSE06": {"coupling_eV_per_u½Å": 0.0028, "coupling_taken_at": "Mo_i(+3)", "Sommerfeld_factor_at_300_K": 6.9e-06}}, "agreement_between_methods": {"the_level_lies": {"in the gap's lower half": "HSE06, DD-r²SCAN, HISS and r²SCAN"}, "the_lower_barrier_on_the_curves_is": {"the hole's": "HSE06, DD-r²SCAN, HISS and r²SCAN"}, "the_electron's_capture_is": {"inverted": "HSE06, DD-r²SCAN, HISS and r²SCAN"}, "the_hole's_capture_is": {"inverted": "HSE06, DD-r²SCAN, HISS and r²SCAN"}, "range_of_λ_among_the_hybrids_as_percent_of_its_mean": 7}, "atoms_in_HSE06": {"orbital_that_takes_the_carrier": "By Löwdin's projections at x = 0.5 and one k-point, which can make like atoms differ, it has 73% on Mo1 (mostly d), 5% on O1 (mostly p) and 5% on O2 (mostly p), and 0% on the half of the atoms that is furthest from the defect.", "bonds_and_near_distances_that_change_most_Å_from_+3_to_+2": ["Hf3–O5 2.567 → 2.434", "Hf4–O6 2.566 → 2.435", "O1–Mo1 1.955 → 2.048", "O2–Mo1 1.955 → 2.048", "O5–Mo1 2.284 → 2.373", "O6–Mo1 2.284 → 2.372"], "columns": "atom | place at x = 0, in Å from the defect's middle | move to x = 1, in Å | moments at x = 0 and 1, in μB | Bader charges likewise", "nearest_atoms": ["Mo1 | 0.00 0.00 0.00 | 0.00 0.00 0.00 | 0.74 1.50 | 1.83 1.44", "O1 | -0.05 0.84 -1.76 | 0.04 0.05 -0.08 | 0.05 0.08 | -1.32 -1.35", "O2 | 0.05 -0.84 1.76 | -0.04 -0.05 0.08 | 0.05 0.08 | -1.32 -1.35", "Hf1 | 1.91 -0.27 -1.72 | -0.04 0.01 -0.02 | 0.01 0.01 | 2.65 2.62", "Hf2 | -1.91 0.27 1.72 | 0.04 -0.01 0.02 | 0.01 0.01 | 2.65 2.62", "Hf3 | 3.93 2.41 -1.11 | -0.03 -0.02 0.01 | 0.00 0.00 | 2.77 2.77", "Hf4 | -3.93 -2.41 1.11 | 0.03 0.02 -0.01 | 0.00 0.00 | 2.77 2.77"]}, "curves_in_HSE06": {"columns": "x | Q in u½Å | the cell's energy in eV above its own minimum, of Mo_i(+3) | of Mo_i(+2). Brackets mark a point that the curve leaves out, as one charge's electrons are changing their state there or before it, and a dash one that wasn't obtained.", "points": ["-1.82 | -3.62 | 2.611 | (5.298)", "-1.35 | -2.69 | 1.411 | 3.883", "-0.90 | -1.80 | 0.610 | 2.506", "-0.45 | -0.89 | 0.147 | 1.433", "0.00 | 0.00 | 0.000 | 0.675", "0.25 | 0.50 | 0.044 | 0.377", "0.50 | 1.00 | 0.174 | 0.166", "0.75 | 1.49 | 0.385 | 0.041", "1.00 | 1.99 | 0.676 | 0.000", "1.46 | 2.91 | 1.406 | 0.137", "2.49 | 4.96 | 3.881 | 1.396", "3.04 | 6.06 | (5.411) | 2.598"]}, "host_crystal": {"primitive_cell_Å": ["5.1136 0.0000 -0.0068", "0.0000 5.1816 0.0000", "-0.8647 0.0000 5.2237"], "supercell_matrix": [[-1, 2, -1], [1, 2, 1], [2, -1, -1]], "nearest_image_Å": 12.4, "means_over_directions_in_r²SCAN": {"optical_permittivity": 4.55, "static_permittivity": 17.6, "mean_longitudinal_optical_phonon_meV": 83}, "masses_of_one_band_and_valley_in_HSE06": {"electron": {"density_of_states": 1.6, "harmonic_mean": 1.3}, "hole": {"density_of_states": 3.1, "harmonic_mean": 2.7}}}, "notes_on_the_results": {"notes_with_values_in_HSE06_unless_they_name_another_method": ["This Mo_i(+3) lies 0.13 eV above the lowest that was found at that charge, and so is metastable. The level between the two charges' lowest states is at 2.73 eV from the valence band's edge."]}, "run_times": ["HSE06 relaxation and search for lower electronic states in our DFT code, 4 runs (145 atoms): 41 to 89 s each on one H200.", "HSE06 in our DFT code: both charges' relaxations, the points of both curves, and the searches for lower electronic states (145 atoms): 463 s on one H200.", "HSE06 relaxation of the perfect supercell, and band edges in the primitive cell, in our DFT code (144 atoms): 19 s on one H200.", "HSE06 electron–phonon couplings with the band edges in our DFT code (145 atoms): 218 s on one H200.", "DD-r²SCAN in our DFT code: both charges' relaxations, the points of both curves, and the searches for lower electronic states (145 atoms): 656 s on one H200.", "DD-r²SCAN relaxation of the perfect supercell, and band edges in the primitive cell, in our DFT code (144 atoms): 17 s on one H200.", "HISS in our DFT code: both charges' relaxations, the points of both curves, and the searches for lower electronic states (145 atoms): 684 s on one H200.", "HISS relaxation of the perfect supercell, and band edges in the primitive cell, in our DFT code (144 atoms): 49 s on one H200.", "r²SCAN in our DFT code: both charges' relaxations, the points of both curves, and the searches for lower electronic states (145 atoms): 2,220 s on 32 vCPUs (AMD EPYC).", "r²SCAN relaxation of the perfect supercell, and band edges in the primitive cell, in our DFT code (144 atoms): 20 s on 32 vCPUs (AMD EPYC)."]}